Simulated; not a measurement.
{"fragment": "Mo(cyclo[C(CH2)CHCHCHCHCH])(PhMe)", "formula": "MoC14H15", "abbreviations": {"PhMe": "toluene, C7H8"}, "face": "Mo(110)", "about": "Part of a network of reactions for the thermal atomic layer deposition of Mo on itself. The slab was cut from the crystal at rev-vdW-DF2's lattice (a = 3.149 Å), and is 6.7 Å thick, with its lowest 50% of atoms held. In rev-vdW-DF2's tests of this slab with Cl, CO and an adatom, a finer k-mesh than the energies' moved an energy of adsorption by up to 0.03 eV (1.5%), a wider cell (where the site was the same) by 0.02 eV (0.8%), and more held layers by 0.02 eV (0.9%), where the percentages are of those energies' mean size. ", "method": "Plane-wave PAW DFT. rev-vdW-DF2 made the structures and vibrations, from starts that learned potentials proposed, and r²SCAN+rVV10, optB88-vdW and RPBE are single points on those structures. optB88-vdW is close kin to rev-vdW-DF2, so their agreement shows little, and RPBE has no dispersion, so it binds large fragments too weakly. A star marks what is adsorbed. Each fragment is alone in its cell on a clean face, where a film that grows is crowded and rough. Energies are electronic, with no zero-point energy unless they say so. The slab is Mo100, with its lowest 50 atoms held, in a cell of 1.75 nm² by 25 Å, with a dipole correction. Its k-mesh is 2×2 shifted for structures and 3×3 for energies, which are extrapolated from a Gaussian smearing of 0.2 eV. Each energy had a search for lower electronic states. rev-vdW-DF2's also tested for a magnet, and the other methods have spin only where it found one. Free molecules and solids were relaxed in rev-vdW-DF2 too, in cells and meshes of their own, and each method has one cutoff for them and the slab. Atoms count as bonded within 1.22 times the sum of their covalent radii plus 0.1 Å, and hollows of different stacking aren't told apart. Wavenumbers are with the slab held still, so by the reduced mass the stretch of a bond to one of its atoms is too low, by up to about half where that atom is much the lighter.", "search": "The learned potential PET-MAD relaxed 112 starts, which were made by docking it at random sites. It then tried 96 changes to the lowest. Another learned potential relaxed 144 more starts. DFT relaxed 5 of the proposed structures. Its state came from none of those searches' starts, but from a second search or a saddle's descent.", "known_errors": ["Against 9 binding energies of H, O and small molecules on Ru, Rh and Ir, derived from measurements, the mean absolute error was 0.33 eV (29% of the mean size) in rev-vdW-DF2, 0.49 (43%) in r²SCAN+rVV10, 0.33 (29%) in optB88-vdW and 0.29 (25%) in RPBE. In rev-vdW-DF2, all of them were too strong. RPBE's error is mostly that of NH₃ and two alkanes, which it binds too weakly or not at all. In rev-vdW-DF2, 7 differences between them of over 0.2 eV (0.61 on average) were 25% off, and 100% had the right sign. So rev-vdW-DF2 missed our pass mark (0.2 eV and 25%, with differences under 50% off and 85% right in sign). Trends between faces are barely tested. No measured case had a halogen, a precursor or a large ligand, or was on Mo or a compound.", "In all 26 whole reactions that were checked against tabulated enthalpies (of metal halides, carbonyls and RuO₄), all four methods put the way from the gaseous precursor to the film too far uphill, by a mean 1.6 to 1.9 eV a molecule (47% to 57% of the mean size). Their spread doesn't show this error, and how it's shared among the steps is unknown.", "A random 75 early fragments were searched again, about three times as hard and from another seed. In rev-vdW-DF2 that found a state over 0.1 eV lower (3% of a mean formation energy) in 6 of them, by at most 0.8 eV. The larger ones among them had had about 50 to 65 starts on PET-MAD, where later ones have 112."], "first_starts_that_became_something_else_on_PET-MAD": {"Mo(cyclo[C(CH2)CCHCHCHCH])(PhMe)* + H*": 4, "Mo([CH2][C]1[CH][CH]2[CH][CH][CH]12)(PhMe)*": 1, "Mo(cyclo[C(CH2)CHCHCHCHCH])(cyclo[C(CH3)CHCCHCHCH])* + H*": 1, "Mo(cyclo[C(CH2)CHCHCCHCH])(PhMe)* + H*": 1, "others": 5}, "formation_energy_eV": {"reaction": "Mo(solid) + 14 CH4(g) → Mo(cyclo[C(CH2)CHCHCHCHCH])(PhMe)* + 20.5 H2(g)", "rev-vdW-DF2": 10.2, "r²SCAN+rVV10": 11.6, "optB88-vdW": 10.56, "RPBE": 15.76, "range": "5.56 eV, 46% of their mean size (1.40 eV without RPBE)", "signs": "agree"}, "in_rev-vdW-DF2": {"bonded": "Mo to 4 Mo; C to 3 Mo; C to 1 Mo (×6); C to 2 Mo (×6)", "bonds_to_the_slab_Å": {"Mo1–Mo(s)": [2.34, 2.55, 2.8, 2.85], "C2–Mo(s)": [2.35, 2.44, 2.51], "C5–Mo(s)": [2.14], "C6–Mo(s)": [2.43, 2.69], "C8–Mo(s)": [2.34], "C10–Mo(s)": [2.45, 2.48], "C12–Mo(s)": [2.2], "C14–Mo(s)": [2.41, 2.63], "C20–Mo(s)": [2.21], "C21–Mo(s)": [2.46, 2.5], "C23–Mo(s)": [2.22], "C25–Mo(s)": [2.51, 2.62], "C27–Mo(s)": [2.19], "C29–Mo(s)": [2.38, 2.52]}, "own_bonds_Å": {"C2–C5": 1.49, "C5–C6": 1.44, "Mo1–C8": 2.32, "C6–C8": 1.49, "C8–C10": 1.48, "C10–C12": 1.46, "C5–C14": 1.44, "C12–C14": 1.47, "Mo1–C16": 2.48, "Mo1–C20": 2.46, "C16–C20": 1.53, "C20–C21": 1.5, "C21–C23": 1.45, "C23–C25": 1.45, "C25–C27": 1.45, "C20–C29": 1.51, "C27–C29": 1.45}, "bader_charge_e": -2.55, "bader_charges_e": {"Mo1": 0.35, "C2": -0.4, "C5": -0.13, "C6": -0.23, "C8": -0.31, "C10": -0.21, "C12": -0.19, "C14": -0.22, "C16": -0.07, "C20": -0.27, "C21": -0.23, "C23": -0.19, "C25": -0.23, "C27": -0.19, "C29": -0.26}, "work_function_eV": {"clean": 4.84, "with_it": 3.68}, "d_band_centre_of_the_bonded_atoms_when_clean_eV": -0.2, "largest_move_of_a_slab_atom_Å": 0.21, "wavenumbers_cm-1": "77 107 126 141 146 170 187 200 212 214 240 246 256 263 273 288 307 343 363 416 445 468 485 500 524 526 532 543 589 616 646 647 678 689 705 729 735 802 821 834 841 861 872 889 893 901 913 943 972 981 987 1001 1032 1038 1052 1062 1077 1097 1117 1186 1215 1226 1227 1280 1286 1294 1306 1318 1326 1345 1350 1360 1373 1376 1453 2665 2675 2697 2759 2833 2849 2895 2917 2935 2958 2978 3045 3057 3059 3061", "poses_and_their_eV_above_it_on_the_structures_mesh": [["Mo to 4 Mo; C to 3 Mo; C to 1 Mo (×6); C to 2 Mo (×6)", 0.0], ["Mo to 4 Mo; C to 1 Mo (×6); C to 2 Mo (×4); C to 3 Mo", 0.32], ["Mo to 4 Mo; C to 1 Mo (×7); C to 2 Mo (×3); C to 3 Mo (×2)", 0.33], ["Mo to 4 Mo; C to 3 Mo; C to 1 Mo (×3); C to 2 Mo (×4); H to 1 Mo", 0.42], ["Mo to 4 Mo; C to 3 Mo (×2); C to 1 Mo (×6); C to 2 Mo (×2); H to 1 Mo", 0.73]], "structure_Å": "Mo1 0.00 0.00 1.86; C2 -4.04 -3.05 1.83; H3 -5.02 -3.49 2.16; H4 -3.22 -3.69 2.23; C5 -3.88 -1.63 2.24; C6 -2.54 -1.10 2.20; H7 -1.77 -1.83 2.53; C8 -2.24 0.35 2.36; H9 -1.64 0.64 3.27; C10 -3.40 1.26 2.22; H11 -3.27 2.25 2.68; C12 -4.76 0.74 2.26; H13 -5.51 1.29 2.84; C14 -4.96 -0.70 2.04; H15 -5.98 -1.09 2.24; C16 1.38 -0.91 3.71; H17 0.48 -1.46 4.03; H18 2.14 -1.06 4.50; H19 1.20 0.20 3.74; C20 1.95 -1.41 2.37; C21 1.87 -2.89 2.18; H22 0.94 -3.34 2.56; C23 3.05 -3.72 2.27; H24 3.00 -4.70 2.77; C25 4.34 -3.09 2.08; H26 5.23 -3.70 2.33; C27 4.49 -1.65 2.25; H28 5.37 -1.25 2.76; C29 3.31 -0.83 2.07; H30 3.41 0.22 2.41; Mo(s) -1.00 -1.44 0.02; Mo(s) -2.00 1.14 0.17; Mo(s) 1.74 -1.40 0.18; Mo(s) 0.82 1.26 0.06; Mo(s) -5.53 -3.95 0.02; Mo(s) -2.76 -4.03 0.00; Mo(s) -3.73 -1.47 0.11; Mo(s) -4.66 1.25 0.13; Mo(s) -6.47 -1.29 -0.02; Mo(s) 2.66 -3.94 0.10; Mo(s) 5.45 -3.98 0.00; Mo(s) 4.47 -1.39 0.08"}, "notes_on_the_results": {"doubts": ["It has a ring that lies on the slab, and holds its Mo by only one carbon, so it's well on the way to splitting."]}, "run_times": ["a search for a fragment's poses with the learned potential PET-MAD (130 atoms): 1,524 s on 16 vCPUs (AMD EPYC).", "relaxations with a learned potential, and not DFT (130 atoms): 27 s on one shared H100.", "rev-vdW-DF2 relaxation of a slab, 6 runs (100 to 130 atoms): 112 to 870 s each on 16 vCPUs (AMD EPYC).", "rev-vdW-DF2 single point on a slab, with a search for lower electronic states, 3 runs (100 to 130 atoms): 64 to 1,113 s each on 16 vCPUs (AMD EPYC, Intel Xeon).", "r²SCAN+rVV10 single point on a slab, with a search for lower electronic states, 2 runs (100 to 130 atoms): 253 to 925 s each on 16 vCPUs (AMD EPYC, Intel Xeon).", "optB88-vdW single point on a slab, with a search for lower electronic states, 2 runs (100 to 130 atoms): 78 to 169 s each on 16 vCPUs (AMD EPYC).", "RPBE single point on a slab, with a search for lower electronic states, 2 runs (100 to 130 atoms): 63 to 83 s each on 16 vCPUs (AMD EPYC).", "rev-vdW-DF2 force constants of an adsorbate by finite differences in the DFT code, 5 runs (130 atoms): 1,195 to 2,963 s each on 16 vCPUs (AMD EPYC, Intel Xeon)."]}